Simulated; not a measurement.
{"step": "SiFCH3* → SiCH3* + F*", "face": "Pt(111)", "about": "Part of a network of reactions for the thermal atomic layer deposition of Pt on itself. The slab was cut from the crystal at rev-vdW-DF2's lattice (a = 3.954 Å), and is 6.8 Å thick, with its lowest 50% of atoms held. In rev-vdW-DF2's tests of this slab with Cl, CO and an adatom, a finer k-mesh than the energies' moved an energy of adsorption by up to 0.02 eV (1.5%), a wider cell (where the site was the same) by 0.03 eV (1.7%), and more held layers by 0.04 eV (2.7%), where the percentages are of those energies' mean size.", "method": "Plane-wave PAW DFT in our DFT code. rev-vdW-DF2 made the structures and vibrations, from starts that learned potentials proposed, and r²SCAN+rVV10, optB88-vdW and RPBE are single points on those structures. optB88-vdW is close kin to rev-vdW-DF2, so their agreement shows little, and RPBE has no dispersion, so it binds large fragments too weakly. A star marks what is adsorbed. Each fragment is alone in its cell on a clean face, where a film that grows is crowded and rough. Energies are electronic, with no zero-point energy unless they say so. The slab is Pt76, with its lowest 38 atoms held, in a cell of 1.29 nm² by 25 Å, with a dipole correction. Its k-mesh is 2×2 shifted for structures and 3×3 shifted for energies, which are extrapolated from a Gaussian smearing of 0.2 eV. Each energy had a search for lower electronic states. rev-vdW-DF2's also tested for a magnet, and the other methods have spin only where it found one. Wavenumbers are with the slab held still, so by the reduced mass the stretch of a bond to one of its atoms is too low, by up to about half where that atom is much the lighter. Reactants and products are each at their lowest found, and apart, from runs that aren't among those timed here. Atoms count as bonded within 1.22 times the sum of their covalent radii plus 0.1 Å, and hollows of different stacking aren't told apart.", "search": "The learned potential PET-MAD began 18 scans and 40 guesses with the bonds half made, and refined the lowest, which it also tried at 24 other places. Another learned potential climbed from 32 copies of the lowest tops. DFT tried 3 of the lowest paths, and a lower one may exist. Moves between sites and conformers are taken to be faster than the step. One calculator jumped between all these structures, which is the likely cause of any warning on its trajectory's energy.", "known_errors": ["Against 15 barriers of small molecules on Ru, Rh, Ir and NiAl, derived from measurements (three are those of functionals that match molecular beams, one of them RPBE), the mean absolute error was 0.41 eV (46% of the mean size) in rev-vdW-DF2, 0.50 (55%) in r²SCAN+rVV10, 0.35 (39%) in optB88-vdW and 0.16 (18%) in RPBE. On average rev-vdW-DF2 put the 7 from the gas 0.56 eV (77%) too low, the 5 splittings on the surface 0.29 eV (31%) too low and the 3 recombinations 0.28 eV (22%) too high. In rev-vdW-DF2, 29 differences between them of over 0.2 eV (0.87 on average) were 58% off, and 86% had the right sign. So rev-vdW-DF2 missed our pass mark (0.2 eV and 25%, with differences under 50% off and 85% right in sign). RPBE met it. Trends between faces are barely tested. No measured case had a halogen, a precursor or a large ligand, or was on Mo or a silicide.", "A random 162 steps were searched again on PET-MAD alone, about three times as hard and from another seed. In rev-vdW-DF2 its top was over 0.1 eV lower (about 14% of a typical barrier) in 24, and that much higher in 11. Only 10 of the lower ones were converged saddles that lead to the products, and those were at most 0.5 eV lower.", "As a test of the program alone, VASP made r²SCAN+rVV10 single points on the same structures for 1099 steps of smaller fragments without spin. Its barriers differed from our DFT code's by a mean 0.004 eV (0.6% of their mean size), and by at most 0.03."], "outcome": "The top is a saddle that was converged on DFT's forces, with a negative curvature along its mode. DFT relaxations from its two sides gave the structures before and after it. Those could stop at 0.05 eV/Å, so either may be a shelf and no true minimum.", "top_above_the_reactants_eV": {"rev-vdW-DF2": 1.43, "r²SCAN+rVV10": 1.42, "optB88-vdW": 1.48, "RPBE": 1.49, "range": "0.07 eV, 5% of their mean size (0.06 eV without RPBE)"}, "reaction_energy_eV": {"rev-vdW-DF2": 1.54, "r²SCAN+rVV10": 1.49, "optB88-vdW": 1.61, "RPBE": 1.55, "range": "0.12 eV, 8% of their mean size (0.12 eV without RPBE)", "signs": "agree"}, "rates": {"about": "By transition-state theory, at kT/h over the highest in free energy of the top and the two sides, with no tunnelling, diffusion or count of equivalent paths. Where two fragments meet, a constant is per site, and is to be multiplied by both coverages. The adsorbate's atoms vibrate harmonically on a rigid slab, with imaginary modes and those under 50 cm⁻¹ raised to that, which understates the entropy of what is loosely bound.", "°C": [200, 300, 400], "forward": {"rev-vdW-DF2_zero_point_change_to_the_top_eV": -0.03, "rev-vdW-DF2_prefactor_over_the_top_at_300_°C_per_s": "4.0e+12", "log10_rate_constant_per_s": {"rev-vdW-DF2": [-3.0, 0.0, 2.0], "r²SCAN+rVV10": [-2.5, 0.4, 2.2], "optB88-vdW": [-3.7, -0.7, 1.5], "RPBE": [-3.1, -0.2, 1.7], "range": [1.2, 1.1, 0.7], "range_without_RPBE": [1.2, 1.1, 0.7]}}, "backward": {"rev-vdW-DF2_zero_point_change_to_the_top_eV": -0.01, "rev-vdW-DF2_prefactor_over_the_top_at_300_°C_per_s": "2.4e+12", "log10_rate_constant_per_s": {"rev-vdW-DF2": [13.0, 13.1, 13.1], "r²SCAN+rVV10": [13.0, 13.1, 13.0], "optB88-vdW": [13.0, 13.1, 13.1], "RPBE": [13.0, 13.0, 12.9], "range": [0.0, 0.1, 0.2], "range_without_RPBE": [0.0, 0.0, 0.1]}}}, "in_rev-vdW-DF2": {"apart": {"SiFCH3*": "Si to 2 Pt", "SiCH3*": "Si to 3 Pt", "F*": "F to 1 Pt"}, "along_the_path": {"before": {"eV_against_the_top_on_the_structures_mesh": -1.43, "parting_Si5–F6_Å": 1.62, "bonded": "Si to 2 Pt"}, "top": {"eV_against_the_top_on_the_structures_mesh": 0.0, "parting_Si5–F6_Å": 2.71, "bonded": "Si to 3 Pt; F to 1 Pt"}, "after": {"eV_against_the_top_on_the_structures_mesh": -0.01, "parting_Si5–F6_Å": 3.12, "bonded": "Si to 3 Pt; F to 1 Pt"}}, "at_the_top": {"bonds_to_the_slab_Å": {"Si5–Pt(s)": [2.3, 2.3, 2.37], "F6–Pt(s)": [2.04]}, "own_bonds_Å": {"C1–H2": 1.1, "C1–H3": 1.1, "C1–H4": 1.1, "C1–Si5": 1.85}, "bader_charge_e": 0.95, "bader_charges_e": {"C1": -0.75, "H2": 0.09, "H3": 0.05, "H4": 0.05, "Si5": 2.11, "F6": -0.61}, "work_function_eV": {"clean": 5.95, "with_it": 5.56}, "d_band_centre_of_the_bonded_atoms_when_clean_eV": -2.18, "largest_move_of_a_slab_atom_Å": 0.15, "wavenumbers_cm-1": "72i 70 97 114 125 189 268 306 404 735 737 739 1203 1378 1387 2949 3034 3050", "structure_Å": "C1 0.00 0.00 3.51; H2 -0.67 0.77 3.91; H3 -0.33 -1.00 3.84; H4 1.03 0.18 3.85; Si5 -0.05 0.07 1.66; F6 -1.65 2.22 2.07; Pt(s) -1.64 -0.30 0.05; Pt(s) 1.03 -1.39 0.14; Pt(s) 0.76 1.49 0.04; Pt(s) -1.90 2.56 0.08"}}, "notes": ["In rev-vdW-DF2, r²SCAN+rVV10, optB88-vdW, RPBE the top lies below the reactants or the products, so the barrier is only the rise to the higher of those."], "run_times": ["a search for a fragment's poses with the learned potential PET-MAD (82 atoms): 529 s on 16 vCPUs (AMD EPYC).", "a search for a step's saddles with the learned potential PET-MAD (82 atoms): 910 s on 16 vCPUs (AMD EPYC).", "rev-vdW-DF2 search for a saddle and its ends in our DFT code, with the learned potential PET-MAD choosing the steps, 2 runs (82 atoms): 997 to 1,043 s each on 16 vCPUs (AMD EPYC, Intel Xeon).", "rev-vdW-DF2 relaxation of a slab in our DFT code (76 atoms): 85 s on 16 vCPUs (Intel Xeon).", "rev-vdW-DF2 single point on a slab in our DFT code, with a search for lower electronic states, 3 runs (76 to 82 atoms): 26 to 482 s each on 16 vCPUs (AMD EPYC).", "r²SCAN+rVV10 single point on a slab in our DFT code, with a search for lower electronic states, 2 runs (76 to 82 atoms): 201 to 555 s each on 16 vCPUs (AMD EPYC, Intel Xeon).", "optB88-vdW single point on a slab in our DFT code, with a search for lower electronic states, 2 runs (76 to 82 atoms): 106 to 277 s each on 16 vCPUs (AMD EPYC, Intel Xeon).", "RPBE single point on a slab in our DFT code, with a search for lower electronic states, 2 runs (76 to 82 atoms): 88 to 107 s each on 16 vCPUs (Intel Xeon).", "searches for saddles and their ends with a learned potential, and not DFT (82 atoms): 15 s on one shared H100.", "rev-vdW-DF2 force constants of an adsorbate by finite differences in our DFT code (82 atoms): 1,079 s on 16 vCPUs (Intel Xeon)."]}